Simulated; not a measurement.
{"formula": "Mo2CrPd8", "space_group": "C2/m", "property": "orbital make-up of the electronic states", "method": {"name": "r²SCAN, with Löwdin's projections of the states", "program": "our DFT code", "known_error": "In our tests on 61 crystals, our DFT code and VASP agreed within 0.05 eV on a centre and 1 point on a share nine times in ten, but another choice of orbitals often changes a share by 10 to 60% of itself, and typically moves a centre by 0.1 eV, or by 0.3 for an early metal's d and 0.7 for a metal's p."}, "notes": ["Our DFT code projects the states on free atoms' orbitals, made orthogonal by Löwdin's method, and our own script averages over energy, so counts and shares are approximate.", "A shell's centre is the mean energy of the middle 80% of its filled states, over all its element's atoms, and its marks are the means around their 10% and 90% points. Its count includes its share of the bonds, so a formally empty shell has one too.", "Energies are from the Fermi level, and states are counted down to −12 eV, or −17 for Mo 4d and Cr 3d. A shell may have gaps between its marks, so its centre is a mean and needn't be a level. Weight in a distant band can pull a mark far out, and the centre too.", "Densities of states are of both spins, and are converged to about 5%, except beside narrow peaks and in dips. Those at the Fermi level are averaged over about 0.1 eV, so beside a steep edge they take in its tail.", "The rest of the states lies in shells that aren't named, such as most elements' outer s, or in no orbital, as between the atoms. Most metals' empty p shells aren't projected on, so their neighbours' counts and shares take in part of that weight.", "The remaining notes are on the crystal's structure and ground state.", "r²SCAN puts the magnetic metals Cr, Fe and Co too low in energy beside many of their compounds, so one that has been made can seem unstable, most of all where that element is among its competing phases.", "r²SCAN can give a metal moments that are too large, or that the real one lacks, and can choose the wrong order."], "structure": {"cell": {"a": 14.171, "b": 3.881, "c": 6.162, "beta": 104.74}, "sites": [["Mo", "4i", 0.2715, 0, 0.375], ["Cr", "2a", 0, 0, 0], ["Pd", "4i", 0.0925, 0, 0.4522], ["Pd", "4i", 0.1825, 0, 0.9132], ["Pd", "4i", 0.3619, 0, 0.8151], ["Pd", "4i", 0.4528, 0, 0.2701]], "relaxed_in": "r²SCAN", "starting_structure": "a calculated one from the Alexandria database"}, "values": {"filled_shells": {"Mo 4d": {"electrons_per_atom": 5.1, "centre_eV": -2.62, "lower_mark_eV": -5.2, "upper_mark_eV": -0.4}, "Cr 3d": {"electrons_per_atom": 4.8, "centre_eV": -1.72, "lower_mark_eV": -4.3, "upper_mark_eV": -0.3}, "Pd 4d": {"electrons_per_atom": 9.2, "centre_eV": -3.1, "lower_mark_eV": -5.0, "upper_mark_eV": -1.0}}, "states_at_the_fermi_level_per_eV_per_atom": 0.77, "mean_states_per_eV_per_atom_in_ranges_from_the_fermi_level": {"−1.5 to 0 eV": 1.2, "−0.3 to 0 eV": 0.96, "0 to 0.3 eV": 0.74, "0 to 1.5 eV": 0.63}, "shares_at_the_fermi_level_percent": {"Pd 4d": 47, "Mo 4d": 30, "Cr 3d": 10, "the rest": 13}, "states_at_the_fermi_level_per_eV_per_atom_of_its_element": {"Mo 4d": 1.29, "Cr 3d": 0.88, "Pd 4d": 0.49}}, "ground_state": {"method": "r²SCAN", "program": "our DFT code", "energy_above_hull_meV_per_atom": 26, "magnetic_order": "antiferromagnetic"}, "notes_on_the_results": {"notes": ["Within 1.5 eV of the Fermi level the density of states, per eV and atom and averaged over about 0.1 eV, is highest (1.43) at the lower end of that range. Within 1.5 eV of the Fermi level it is lowest (0.51) at +1.05 eV."]}, "run_times": {"this_property": ["Our DFT code, r²SCAN single point with density of states (22 atoms, 150 k-points, 990-point k-mesh for the density of states, spin-polarised): 6.2 min on 16 vCPUs (Intel Xeon)."]}}